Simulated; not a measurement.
{"formula": "Y5AgIn4", "space_group": "P4/mmm", "property": "relaxed structure and formation energy", "method": {"name": "r²SCAN", "program": "dft", "known_error": "On alloys and other crystals with few anions or none in our tests, it missed measured formation enthalpies by 0.05 eV per atom and volumes by 1.5% on average. Its competing phases and elements may have used any of our builds. Put on one zero, their energies agreed within 0.13 meV per atom in nine of ten, but about one magnetic run in fifty ended in another state."}, "notes": ["A learned potential took the relaxation's first steps, and DFT finished it. No distortion of lower symmetry was looked for, except any that an order of spins or orbitals brings, so the crystal may be unstable against one.", "The hull is built from a list of measured and predicted phases of these elements, in the same method. Most of those were relaxed by a learned potential and then loosely by DFT, which in a few left the potential's cell as it was.", "In our tests the cohesive energies of 22 transition metals missed by 0.4 eV per atom on average, and a compound carries its elements' errors in proportion.", "The states at the Fermi level are averaged over about 0.1 eV.", "A label such as Y1 counts that element's sites, in the structure's order.", "The formation energy is relative to hcp Y (ferromagnetic in r²SCAN, unlike the real metal; the moments lower that metal by about 40 meV per Y atom), fcc Ag and tetragonal In.", "Our list of phases has no other structure of this formula, so none was compared."], "caution": "Some of these results are doubtful; see the notes after them.", "values": {"formation_energy_eV_per_atom": -0.555, "energy_above_hull_meV_per_atom": 18, "cohesive_energy_eV_per_atom": 3.86, "band_gap_eV": 0.0, "states_at_fermi_level_per_eV_per_atom": 0.6, "unenhanced_sommerfeld_coefficient_mJ_per_K2_per_mol_of_atoms": 1.42, "density_g_per_cm3": 6.47, "volume_Å3_per_atom": 25.95, "magnetic_order": "ferrimagnetic", "kind_of_order_is_decided_in_this_method": false, "net_moment_μB_per_formula_unit": 0.17, "dimensions_of_bonding": 3, "is_polar": false, "nearest_neighbours_Å": {"Y–Ag": 3.12, "Y–In": 3.25}, "neighbours": {"Y1": "8 In at 3.29 Å and 4 Y at 3.56 Å [cuboctahedron]", "Y2": "8 In (4 at 3.28 and 4 at 3.29 Å) and 4 Y at 3.56 Å [cuboctahedron]", "Y3": "4 Ag at 3.12 Å, 4 In at 3.25 Å and 5 Y (4 at 3.56 and 1 at 3.68 Å)", "Ag": "8 Y at 3.12 Å and 4 Ag at 3.56 Å", "In1": "8 Y (4 at 3.28 and 4 at 3.29 Å) and 4 In at 3.56 Å [cuboctahedron]", "In2": "8 Y (4 at 3.25 and 4 at 3.29 Å) and 4 In at 3.56 Å"}, "shortest_distances_of_other_pairs_Å": {"Ag–In": 3.9}, "lowest_mixture_of_other_formulas": [{"formula": "Y3In2", "space_group": "I4/mcm", "share_of_atoms": 0.5, "formation_energy_eV_per_atom": -0.592, "structure_is_by_analogy": true}, {"formula": "YAgIn", "space_group": "P-62m", "share_of_atoms": 0.3, "formation_energy_eV_per_atom": -0.513, "structure_is_by_analogy": true}, {"formula": "YIn", "space_group": "Cmcm", "share_of_atoms": 0.2, "formation_energy_eV_per_atom": -0.621, "structure_is_by_analogy": true}], "energy_above_that_mixture_meV_per_atom": 18}, "structure": {"cell": {"a": 3.562, "c": 20.456}, "sites": [["Y", "1a", 0, 0, 0], ["Y", "2g", 0, 0, 0.2063], ["Y", "2g", 0, 0, 0.4101], ["Ag", "1d", 0.5, 0.5, 0.5], ["In", "2h", 0.5, 0.5, 0.1033], ["In", "2h", 0.5, 0.5, 0.3095]], "relaxed_in": "r²SCAN", "before_relaxation": {"source": "a calculated one from the Alexandria database", "space_group": "P4/mmm", "cell": {"a": 3.598, "c": 20.243}, "sites": [["Y", "1a", 0, 0, 0], ["Y", "2g", 0, 0, 0.2053], ["Y", "2g", 0, 0, 0.4088], ["Ag", "1d", 0.5, 0.5, 0.5], ["In", "2h", 0.5, 0.5, 0.1027], ["In", "2h", 0.5, 0.5, 0.308]]}}, "notes_on_the_results": {"notes": ["The YIn in the mixture lies 17 meV per atom below a measured form, which is in space group Pm-3m (COD 1539397).", "The relaxed crystal is itself among the listed phases, one from Alexandria.", "The magnetic order is undecided, since a rougher run with opposed spins, which are slight within the atomic spheres, ended near or below parallel spins and wasn't followed up. DFT often gives a metal weak moments that the real one lacks, so this one's may not be real."]}, "run_times": {"relaxation_and_ground_state": ["The learned potential PET-MAD, first guess at the structure, which DFT may not use (10 atoms): 11 s on 4 vCPUs (AMD EPYC).", "r²SCAN single point, 9 runs (10 atoms): from 8 s (128 k-points, light settings) to 39 s (50 k-points, spin-polarised) on 4 vCPUs (AMD EPYC), summing to 3.1 min.", "r²SCAN single point, 7 runs (spin-polarised): from 17 s (10 atoms, 392 k-points) to 32 s (20 atoms, 64 k-points, light settings) on 16 vCPUs, summing to 2.5 min.", "r²SCAN relaxation, 3 runs (10 atoms): from 8 s (144 k-points, 5 steps) to 18 s (144 k-points, spin-polarised, 4 steps) on 16 vCPUs (AMD EPYC), summing to 40 s.", "r²SCAN single point with band energies (10 atoms, 392 k-points, bands at 100 k-points, spin-polarised): 27 s on 16 vCPUs (AMD EPYC).", "Together these used 71 vCPU-minutes."]}}